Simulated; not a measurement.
{"molecule": "TiCl4(CO)", "what": "The cross section and rate for the ionisation of carbonyltetrachlorotitanium by electrons, with its polarisability, in the gas", "formula": "CCl4OTi", "ligands": {"CO": "carbonyl"}, "about": "Each species is calculated as one molecule in vacuum, in its lowest form found. Molecules are chosen to fill series, and some have never been made.", "series": ["The ions of MCl4(CO), in the gas", "The ions of TiCl4L (L neutral), in the gas"], "method": {"structure": "The lowest form found of the neutral, a singlet, from starts that the learned potential OrbMol-v2 proposed. It was relaxed in ωB97X-D3(BJ), in PySCF.", "cross_section": "The binary-encounter-Bethe (BEB) model of Kim and Rudd (Phys. Rev. A 50, 3954), a formula with no fitted constant, on the binding and kinetic energies of Hartree–Fock orbitals from PySCF 2.15.1. Those are in def2-TZVP. The level with the largest share (85%) of the orbital that ωB97X-D3(BJ)'s ion lacks is moved to ωB97M-V's vertical ionisation energy, as is any that lies above that, and the others keep Hartree–Fock's energies, which are often too deep. The rates depend strongly on those levels, so they're rougher than the peak. It's the total over all the ions that a collision gives, but leaves out excitation followed by autoionisation. Orbitals of like energies are listed together. Atoms beyond Ne have that basis uncontracted, and SBKJC core potentials, after Huo and Kim (Chem. Phys. Lett. 319, 576). Ionisation from those cores is left out.", "on_G₀W₀'s_levels": "The same sum, on ωB97X-D3(BJ)'s orbitals in that basis, with their binding energies from PySCF's G₀W₀ (density-fitted, by analytic continuation), and with no level moved. Each estimates a band of the photoelectron spectrum, without spin–orbit coupling, though beyond about 20 eV a real band often breaks up into satellites. Levels that DFT puts deeper than 40 eV only keep DFT's energies, and are marked so. A level's make-up is Löwdin's, in the free atoms' orbitals.", "dipole_and_polarisability": "ωB97M-V without its VV10 term, in PySCF, with all electrons in x2c-TZVPPall and diffuse functions. The polarisability is the electronic part alone, from the dipole in small static fields."}, "checks_against_measurements": ["On 1 measured peak cross section of a transition metal's compound, BEB on Hartree–Fock's levels is off by 0.30 Å² (2.0%), but that is too few to judge. BEB on G₀W₀'s levels is off by 9.7%.", "The rates, and the cross sections away from the peak, aren't checked.", "On 23 measured first photoelectron bands of transition metals' compounds (mostly closed shells), G₀W₀ is off by a mean of 0.25 eV (2.6%) and at most 0.7 eV, which passes the limit of 5% that was set beforehand. Their deeper levels aren't checked.", "On 16 measured polarisabilities (of hydrides, halides, three metallocenes and OsO4), ωB97M-V is off by a mean of 0.31 Å³ (3.6%), which passes the limit of 6% that was set beforehand, as do its trends. It had no case like this one, so this counts as unchecked."], "vertical_ionisation_energy_eV": {"ωB97M-V": 11.46, "PBE0-D3(BJ)": 11.11, "r²SCAN-D4": 10.83, "B2GP-PLYP-D3(BJ)": 11.34, "CCSD(T)": 11.44}, "Hartree–Fock_orbitals_[binding_eV,kinetic_eV,electrons]": [[12.6, 24.8, 4, "moved to the ionisation energy"], [12.8, 23.9, 2], [12.9, 29.0, 2], [13.9, 22.6, 4], [14.3, 24.2, 4], [14.8, 32.5, 6], [15.2, 26.3, 2], [17.6, 37.8, 2], [18.4, 54.0, 4], [22.9, 71.8, 2], [29.8, 16.7, 6], [30.3, 14.6, 2], [42.5, 78.9, 2], [55.3, 66.7, 6], [85.8, 37.8, 2], [310.3, 436.2, 2], [563.4, 794.4, 2]], "BEB_cross_section_Å²": {"12 eV": 0.115, "15 eV": 1.37, "20 eV": 5.4, "30 eV": 11.1, "50 eV": 15.9, "70 eV": 17.0, "100 eV": 16.7, "200 eV": 13.4, "500 eV": 7.9, "1000 eV": 4.8}, "its_peak": {"eV": 76, "Å²": 17.1}, "BEB_rate_coefficient_for_Maxwellian_electrons_m³_per_s": {"kT = 2 eV": {"value": 2e-16, "with_the_methods'_highest_and_lowest_ionisation_energies": [2e-16, 2.5e-16]}, "kT = 3 eV": {"value": 2.2e-15, "with_the_methods'_highest_and_lowest_ionisation_energies": [2.2e-15, 2.5e-15]}, "kT = 5 eV": {"value": 1.8e-14, "with_the_methods'_highest_and_lowest_ionisation_energies": [1.8e-14, 1.9e-14]}, "kT = 10 eV": {"value": 1.1e-13, "with_the_methods'_highest_and_lowest_ionisation_energies": [1.1e-13, 1.1e-13]}}, "on_G₀W₀'s_levels": {"G₀W₀_levels_[binding_eV,kinetic_eV,electrons,make-up]": [[11.7, 24.9, 6, "99% Cl 3p"], [11.9, 30.8, 2, "82% Cl 3p"], [12.8, 23.2, 4, "94% Cl 3p"], [13.1, 27.1, 4, "79% Cl 3p, 20% Ti 3d"], [13.4, 35.1, 6, "79% Cl 3p"], [13.8, 28.8, 2, "81% Cl 3p"], [15.8, 38.3, 2, "33% C 2s, 28% C 2p"], [17.6, 55.3, 4, "70% O 2p, 27% C 2p"], [20.5, 72.4, 2, "61% O 2p, 21% O 2s"], [25.0, 16.9, 6, "92% Cl 3s"], [25.5, 14.7, 2, "83% Cl 3s"], [36.6, 80.1, 2, "58% O 2s"], [47.3, 65.4, 6, "98% Ti 3p", "DFT's"], [72.6, 37.1, 2, "98% Ti 3s", "DFT's"], [283.7, 435.4, 2, "99% C 1s", "DFT's"], [526.7, 793.7, 2, "100% O 1s", "DFT's"]], "BEB_cross_section_Å²": {"12 eV": 0.101, "15 eV": 2.35, "20 eV": 6.98, "30 eV": 13.3, "50 eV": 18.4, "70 eV": 19.5, "100 eV": 19.0, "200 eV": 15.0, "500 eV": 8.79, "1000 eV": 5.33}, "its_peak": {"eV": 74, "Å²": 19.5}, "BEB_rate_coefficient_for_Maxwellian_electrons_m³_per_s": {"kT = 2 eV": 2.9e-16, "kT = 3 eV": 3.1e-15, "kT = 5 eV": 2.3e-14, "kT = 10 eV": 1.3e-13}, "agreement": "Its first level, at 11.63 eV, is 1% above ωB97M-V's vertical ionisation energy without its spin–orbit shift. Its peak is 14% above that on Hartree–Fock's levels, and its rate at kT = 3 eV is 38% above theirs."}, "in_ωB97M-V": {"dipole_moment_D": 1.61, "mean_polarisability_Å³": 16.1}, "atoms_in_ωB97X-D3(BJ)_Å": "Ti 0.000 0.000 0.000; Cl 2.152 0.061 -0.342; Cl -1.264 0.333 -1.745; Cl -0.709 -1.480 1.435; Cl -0.304 1.833 1.098; C 0.380 -2.286 -1.372; O 0.537 -3.238 -1.946", "run_times": ["ωB97X-D3(BJ) relaxations of a neutral species, with its vibrations, and its single points in four functionals and with spin–orbit coupling, and its ions at that structure, its Hartree–Fock orbitals and its dipole in small fields, in PySCF (7 atoms): 1,011 s on 8 vCPUs (Intel Xeon).", "ωB97X-D3(BJ) single points of a neutral and its cation, with the neutral's Hartree–Fock orbitals and G0W0 levels, in PySCF (7 atoms): 231 s on 4 vCPUs (Intel Xeon)."]}